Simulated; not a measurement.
{"material": "PtTe₂ on WSe₂", "family": "stacked monolayers of transition-metal dichalcogenides", "design": {"first": "WSe2", "second": "PtTe2"}, "what": "The band offsets of one monolayer on another. The barrier for an electron is the second sheet's conduction edge less the first's, and for a hole the first's valence edge less the second's. Where a sheet's two faces are of different elements, the one named last faces the other sheet. A polar sheet's free structure may be given either way up. No sheet's stability was tested. Structures are Cartesian, in Å.", "method": "Each free sheet is relaxed in r²SCAN+rVV10 within its structure type, after a rough relaxation in PBEsol. Its band edges against the vacuum are HSE06's, with r²SCAN's shift by spin–orbit coupling. A slightly strained common cell, relaxed in r²SCAN+rVV10, adds the dipole that joining makes. It stands for a twisted or incommensurate stack, on which the spacing and binding depend. The sheets' mixing of states and screening of each other are left out, as are excitons, and an alloy is one ordered cell. All is in VASP, without spin polarisation.", "check_against_measurements": {"summary": "Five measured barriers for electrons, all between dichalcogenides of Mo, W or Pt, were missed by 0.07 eV on average, and the difference between two that share a sheet by 0.13 eV, against 0.29 for predicting no change. Three are differences of excitons' energies that neglect their binding, so are probably too small (Baranowski 2017, Catanzaro 2023, Zhao 2024), one is converted from a valence offset (Li 2021, with Goryca 2019's gaps), and the only one from tunnelling spectra was missed by 0.26 eV (Zhang 2025). No polar sheet, no sheet of Zr, Hf or Pd, and no gap or binding energy was checked.", "properties": {"barrier for electrons": {"bar": "missed, with only five measured junctions and four independent changes, where it asks for six of each (their error in a change was 0.13 eV, against 0.29 for predicting none)", "least_change_taken_as_resolved": "0.3 eV"}}, "failed": {"barrier for holes": "an error in a change of 1.12 eV, against a bar of 0.35 and 1.07 for predicting no change, mostly through three doubtful measurements among nine"}}, "first": {"name": "WSe2", "formula": "WSe2", "structure_type": "trigonal prisms, like MoS₂", "edges_against_the_facing_vacuum_eV": {"r2SCAN": {"valence": -5.308, "conduction": -3.622}, "HSE06": {"valence": -5.493, "conduction": -3.472}, "HSE06_with_spin_orbit_shift": {"valence": -5.248, "conduction": -3.527}}, "edges_in_this_cell's_zone": ["K", "K"], "gap_eV": 1.72, "least_direct_gap_eV": 1.72, "vacuum_rise_from_far_to_facing_side_eV": -0.0, "before_relaxing": {"symbols": ["Se", "W", "Se"], "cell": [[3.3667, 0.0, 0.0], [-1.68335, 2.915648, 0.0], [0.0, 0.0, 17.362545]], "positions": [[-0.0, 1.943765, 7.0], [0.0, 0.0, 8.681272], [-0.0, 1.943765, 10.362545]]}, "relaxed": {"symbols": ["Se", "W", "Se"], "cell": [[3.304491, 0.0, 0.0], [-1.652245, 2.861773, 0.0], [0.0, 0.0, 17.333978]], "positions": [[-0.0, 1.907849, 7.0], [-0.0, 0.0, 8.666989], [-0.0, 1.907849, 10.333978]]}}, "second": {"name": "PtTe2", "formula": "PtTe2", "structure_type": "octahedra, like CdI₂", "edges_against_the_facing_vacuum_eV": {"r2SCAN": {"valence": -4.886, "conduction": -4.085}, "HSE06": {"valence": -4.987, "conduction": -3.945}, "HSE06_with_spin_orbit_shift": {"valence": -4.587, "conduction": -3.94}}, "edges_in_this_cell's_zone": ["Γ", "0.79 Å⁻¹ from Γ"], "gap_eV": 0.646, "least_direct_gap_eV": 1.376, "vacuum_rise_from_far_to_facing_side_eV": 0.0, "before_relaxing": {"symbols": ["Te", "Pt", "Te"], "cell": [[3.9182, 0.0, 0.0], [-1.9591, 3.393261, 0.0], [0.0, 0.0, 17.092035]], "positions": [[0.0, 2.262174, 7.0], [0.0, 0.0, 8.546017], [1.9591, 1.131087, 10.092035]]}, "relaxed": {"symbols": ["Te", "Pt", "Te"], "cell": [[3.96068, 0.0, 0.0], [-1.98034, 3.43005, 0.0], [0.0, 0.0, 16.809308]], "positions": [[-0.0, 2.2867, 7.0], [-0.0, 0.0, 8.404654], [1.98034, 1.14335, 9.809308]]}}, "alignment": "type I, with both carriers lowest in PtTe₂", "barriers_from_first_into_second_eV": {"electron": -0.423, "hole": -0.651}, "stack": {"principal_strains": [[0.0192, 0.0192], [-0.0181, -0.0181]], "spacing_A": 3.65, "rigid_binding_meV_per_A2": 15.68, "rise_of_second_sheet_by_the_dipole_eV": -0.009, "before_relaxing": {"symbols": ["Se", "W", "Se", "Se", "W", "Se", "Se", "W", "Se", "Se", "W", "Se", "Te", "Pt", "Te", "Te", "Pt", "Te", "Te", "Pt", "Te"], "cell": [[6.735711, 0.0, 0.0], [-3.367855, 5.833297, 0.0], [0.0, 0.0, 23.572286]], "positions": [[-0.0, 1.944433, 7.0], [0.0, 0.0, 8.666989], [-0.0, 1.944433, 10.333978], [-1.683927, 4.861081, 7.0], [-1.683927, 2.916648, 8.666989], [-1.683927, 4.861081, 10.333978], [3.367855, 1.944433, 7.0], [3.367855, 0.0, 8.666989], [3.367855, 1.944433, 10.333978], [1.683928, 4.861081, 7.0], [1.683928, 2.916648, 8.666989], [1.683928, 4.861081, 10.333978], [2.555237, 0.17, 16.572286], [3.677856, 2.114432, 15.167632], [1.432619, 2.114432, 13.762978], [-0.812618, 2.114432, 16.572286], [0.310001, 4.058865, 15.167632], [-1.935236, 4.058865, 13.762978], [2.555238, 4.058865, 16.572286], [0.31, 0.17, 15.167632], [4.800474, 0.17, 13.762978]]}, "relaxed": {"symbols": ["Se", "W", "Se", "Se", "W", "Se", "Se", "W", "Se", "Se", "W", "Se", "Te", "Pt", "Te", "Te", "Pt", "Te", "Te", "Pt", "Te"], "cell": [[6.735711, 0.0, 0.0], [-3.367855, 5.833297, 0.0], [0.0, 0.0, 23.82615]], "positions": [[-0.000738, 1.944362, 7.000927], [-0.001489, 0.00048, 8.644683], [-0.003994, 1.944442, 10.293332], [-1.683748, 4.861781, 7.0], [-1.684685, 2.917695, 8.645647], [-1.681945, 4.866637, 10.28602], [3.368222, 1.94458, 7.00154], [3.370253, 0.001211, 8.645095], [3.369179, 1.945052, 10.29702], [1.684022, 4.860077, 7.000532], [1.68351, 2.913632, 8.645938], [1.684679, 4.854835, 10.290272], [2.553864, 0.167711, 16.82615], [3.677823, 2.11465, 15.38902], [1.438767, 2.115737, 13.938437], [-0.810531, 2.114384, 16.825196], [0.310561, 4.058759, 15.381426], [-1.938393, 4.05002, 13.945257], [2.554449, 4.061062, 16.825792], [0.310466, 0.170758, 15.379546], [4.796868, 0.177378, 13.941283]]}}, "run_times": ["r²SCAN+rVV10 relaxation of a free sheet in VASP, on 10×10 k-points (3 atoms): 314 s on 16 vCPUs (Intel Xeon).", "r²SCAN and HSE06 bands of a free sheet in VASP, on 18×18 k-points (3 atoms): 209 s on 16 vCPUs (Intel Xeon).", "r²SCAN bands of a free sheet with spin–orbit coupling in VASP, on 36×36 k-points (3 atoms): 575 s on 16 vCPUs (AMD EPYC).", "r²SCAN+rVV10 relaxation of a free sheet in VASP, on 8×8 k-points (3 atoms): 242 s on 16 vCPUs (AMD EPYC).", "r²SCAN and HSE06 bands of a free sheet in VASP, on 12×12 k-points (3 atoms): 158 s on 16 vCPUs (Intel Xeon).", "r²SCAN bands of a free sheet with spin–orbit coupling in VASP, on 24×24 k-points (3 atoms): 163 s on 16 vCPUs (Intel Xeon).", "r²SCAN+rVV10 search for the stack's spacing in VASP, on 3×3 k-points (21 atoms): 466 s on 16 vCPUs (Intel Xeon).", "r²SCAN+rVV10 relaxation of the stack in VASP, on 3×3 k-points (21 atoms): 453 s on 16 vCPUs (Intel Xeon).", "r²SCAN+rVV10 energy and dipole of the stack in VASP, on 3×3 k-points (21 atoms): 135 s on 16 vCPUs (AMD EPYC).", "r²SCAN+rVV10 energy and dipole of the stack's lower sheet in VASP, on 3×3 k-points (12 atoms): 175 s on 16 vCPUs (Intel Xeon).", "r²SCAN+rVV10 energy and dipole of the stack's upper sheet in VASP, on 3×3 k-points (9 atoms): 131 s on 16 vCPUs (Intel Xeon)."]}